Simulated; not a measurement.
{"formula": "Zn4SeS3", "space_group": "P-43m", "property": "a dopant's or impurity's charge states, levels and formation energy", "of": {"defect": "B on Zn's site"}, "series": ["Guests on Zn's site in Zn4SeS3 (P-43m)", "B on Zn's site in different crystals"], "results": {"r²SCAN": {"method": {"name": "r²SCAN supercell at one k-point, searched from several starting structures in PBEsol, corrected for its size, and set against HSE06's band edges, with the energies of the states that are stable or nearly so from a larger supercell of 96 atoms", "program": "VASP 6.6.1 for the supercells and the alignment of the band edges, and our DFT code for the host's permittivities, gap in HSE06 and competing phases, with our own scripts for the search, the relaxations and the size correction", "known_error": "As it's run here, 16 levels of single donors were 0.12 eV from measured ones on average, or 39% of their mean depth. It gave no value for 4 more, which may be the harder ones. The tests of the method as it's run here weren't blind: the calculation, and our rules for which values count, were refined after results on those cases had been seen, though nothing was fitted to them. With earlier builds and no larger supercell, a blind test missed our pass mark on 20 donors, whose depths were 0.15 eV from measured ones on average (75% of the mean depth). Formation energies were checked only for 8 interstitial 3d metals in Si, and were 0.43 eV (16%) from measured ones on average, and mostly too low.", "formation_energies": "They are VASP's, all raised by 0.02 eV, which is our DFT code's difference from it on single points at a charge of +1, each with its own elements. That is because VASP's PAW files here are lighter."}, "values": {"host_band_gap_in_HSE06_eV": 3.03, "stable_charges": [1, -1], "further_charges_may_be_stable": true, "transition_levels": [{"charges": "+1/-1", "above_valence_band_eV": 2.88, "below_conduction_band_eV": 0.15}], "formation_energy_with_fermi_level_at_valence_band_top_eV": {"+1": -0.17, "0": 2.77, "-1": 5.6, "-2": 9.08}, "formation_energy_with_fermi_level_in_mid_gap_eV": 1.35, "growth_for_these_energies": {"favours_the_defect": "most", "chemical_potentials_from_elements_at_0_K_eV": {"B": -0.24, "Zn": -1.25}, "in_equilibrium_with": ["the phases into which the crystal would decompose, in its place", "solid BS from our own calculations", "solid ZnS from the Materials Project"]}, "capture_of_a_carrier": {"charge_before": -1, "captures": "hole", "zero_phonon_line_eV": 2.83, "relaxation_energy_eV": 1.43, "mean_phonon_energy_meV": 32, "huang_rhys_factor": null, "classical_barrier_to_nonradiative_capture_eV": 0.34, "emission_peak_if_radiative_eV": 1.39, "emission_width_at_300_K_eV": 0.68}}, "bader_charges": {"method": "Bader's partition of r²SCAN's density in our DFT code, on VASP's structures and spins, in units of e. They are usually much smaller than formal charges.", "by_the_cell's_charge": {"+1": {"guest": 1.3, "atom_that_it_replaces": 0.94, "nearest_neighbours": [{"element": "Se", "count": 1, "mean_charge": -0.73, "in_the_perfect_crystal": -0.84}, {"element": "S", "count": 3, "mean_charge": -0.97, "in_the_perfect_crystal": -0.97}]}, "−1": {"guest": 0.76, "atom_that_it_replaces": 0.94, "nearest_neighbours": [{"element": "Zn", "count": 1, "mean_charge": 0.69, "in_the_perfect_crystal": 0.93}, {"element": "Se", "count": 1, "mean_charge": -0.77, "in_the_perfect_crystal": -0.84}, {"element": "S", "count": 2, "mean_charge": -1.04, "in_the_perfect_crystal": -0.97}]}}}, "second_code": {"method": "Our DFT code repeated the stable states in r²SCAN as single points on VASP's structures and spins, with its own PAW files and its own energies of the elements. It then searched each for a lower electronic state, with the spin free and the atoms held. The structures, the band edges, any change in a larger supercell and any hydrogen-like estimate are taken from the first calculation, so those aren't checked.", "levels_above_valence_band": {"(+1/−1)": {"VASP_eV": 2.88, "dft_eV": 2.89, "difference_as_percent_of_the_gap": 0.1}}, "formation_energy_from_the_elements_in_mid_gap": {"VASP_eV": 2.34, "dft_eV": 2.36, "difference_as_percent": 0.7}, "search_by_charge": {"+1": "It found no state more than 0.05 eV lower.", "−1": "It found no state more than 0.05 eV lower."}}, "g0w0": {"method": "Our DFT code ran G₀W₀ from r²SCAN, without spin–orbit coupling, on the host's own cell, with a k-mesh of 3×3×3, and on the defect's closed shells, with the supercell's 48 sites and one k-point. A closed shell's quasiparticle gives the level with the atoms held, and our own code corrects that for the cell's size, taking its charge as a point. VASP's energy of the relaxation that follows is added where an electron leaves, and subtracted where one arrives. A level that takes several electrons at once is the mean of its steps. These levels weren't converged in the cell's size or checked against measurements, and a d or f level can depend strongly on the functional from which G₀W₀ starts.", "host's_gap_eV": 3.4, "levels": {"(+1/−1)": {"r²SCAN's_level_as_percent_of_HSE06's_gap": 95, "G₀W₀'s_level_above_its_valence_band_eV": 3.19, "as_percent_of_its_gap": 94, "steps": [{"from_charge": 1, "to_charge": 0, "G₀W₀'s_level_with_the_atoms_held_eV": 4.09, "r²SCAN's_relaxation_energy_eV": 0.74, "change_in_a_larger_supercell_eV": -0.02}, {"from_charge": -1, "to_charge": 0, "G₀W₀'s_level_with_the_atoms_held_eV": 1.64, "r²SCAN's_relaxation_energy_eV": 1.43, "change_in_a_larger_supercell_eV": -0.02}]}}}}, "HSE06": {"method": {"name": "HSE06 supercell at one k-point, with the atoms relaxed from where r²SCAN left them after a search in PBEsol, and corrected for its size, with r²SCAN's changes of energy in a larger supercell of 96 atoms", "program": "Our DFT code, after the semilocal runs in VASP 6.6.1, with our own scripts for the search, the relaxations and the size correction", "known_error": "As it's run here, 19 levels of single donors were 0.10 eV from measured ones on average, or 32% of their mean depth. It gave no value for 1 more, which may be the harder ones. The tests of the method as it's run here weren't blind: the calculation, and our rules for which values count, were refined after results on those cases had been seen, though nothing was fitted to them. With an earlier build of VASP, no larger supercell and the atoms held, a blind test missed our pass mark on 20 donors, whose depths were 0.13 eV from measured ones on average (59% of the mean depth)."}, "values": {"host_band_gap_eV": 3.03, "stable_charges": [1, 0, -1], "transition_levels": [{"charges": "+1/0", "rests_on": "a hydrogen-like model with r²SCAN's band mass", "above_valence_band_eV": 3.0, "below_conduction_band_eV": 0.03, "kind": "shallow donor"}, {"charges": "0/-1", "above_valence_band_eV": 3.03, "below_conduction_band_eV": 0.0}]}}, "DD-RSH-CAM": {"method": {"name": "DD-RSH-CAM supercell at one k-point, with the atoms relaxed from where r²SCAN left them after a search in PBEsol, and corrected for its size, with r²SCAN's changes of energy in a larger supercell of 96 atoms", "program": "Our DFT code, after the semilocal runs in VASP 6.6.1, with our own scripts for the search, the relaxations and the size correction", "known_error": "As it's run here, 20 levels of single donors were 0.15 eV from measured ones on average, or 50% of their mean depth, and mostly too deep. The tests of the method as it's run here weren't blind: the calculation, and our rules for which values count, were refined after results on those cases had been seen, though nothing was fitted to them. With an earlier build of VASP, no larger supercell and the atoms held, a blind test missed our pass mark on 17 donors, whose depths were 0.19 eV from measured ones on average (79% of the mean depth)."}, "values": {"host_band_gap_eV": 3.71, "stable_charges": [1, -1], "transition_levels": [{"charges": "+1/-1", "above_valence_band_eV": 3.54, "below_conduction_band_eV": 0.17}]}}}, "agreement": "The functionals r²SCAN, HSE06 and DD-RSH-CAM agree that this defect can turn positive (a donor level) or negative (an acceptor level), but not on its charges: in r²SCAN and DD-RSH-CAM it is stable at a charge of +1 and −1; in HSE06 at +1, 0 and −1. A level counts here however deep it is, and needn't dope the crystal. Further charges may be stable in r²SCAN. The one level that can be compared is (+1/−1): r²SCAN and DD-RSH-CAM put it 95% and 95% of the way up their gaps, and differ by under 1% of the gap. These results aren't independent: the hybrids start from r²SCAN's structures and spins, or from each other's, and try no other charge, and r²SCAN takes HSE06's band edges.", "formation_energy_from_the_elements_in_mid_gap": {"about": "The guest comes from its element at 0 K, and any atom that it replaces returns to its own, so no compound limits their chemical potentials. The Fermi level is in the middle of HSE06's gap, and each method has its own lowest charge there. The elements have r²SCAN's structures and magnetic orders in each method, but for weak moments and moves worth under 0.05 eV, and any change that r²SCAN found in a larger supercell is added in each. Unless it's noted otherwise, the r²SCAN and rev-vdW-DF2 values are VASP's, shifted by our DFT code's difference from it on single points in r²SCAN. The HSE06 value comes from the same code and supercells as its levels, with no dispersion forces. The rev-vdW-DF2 value comes from single points in VASP on r²SCAN's structures and spins, at each charge within 0.5 eV of the lowest in r²SCAN. HSE06's and rev-vdW-DF2's formation energies haven't been checked against measurements.", "r²SCAN": {"program": "VASP, shifted towards our DFT code", "charge": 1, "energy_eV": 2.36}, "HSE06": {"program": "our DFT code", "charge": 1, "energy_eV": 2.21, "by_charge_with_fermi_level_at_valence_band_top_eV": {"+1": 0.69}}, "rev-vdW-DF2": {"program": "VASP, shifted towards our DFT code", "charge": 1, "energy_eV": 1.95}, "agreement": {"on_the_sign": "they agree", "spread_eV": 0.41, "spread_as_percent_of_the_mean_size": 19}}, "explaining_quantities": {"about": "These are for the first supercell, and the charges that came out stable, except those whose energy is only an estimate. Each functional relaxes from the last one's structure, and stops once it's predicted to gain under 8 meV more (16 in r²SCAN, after its first step), so distances may be a few hundredths of an Å off its own minimum, or still the last one's. One k-point can split bonds that should be equal, by as much as 6% for a soft centre in a narrow gap, and so a splitting of that size doesn't show a real distortion. A guest's move off its site may be false too. Orbitals are Kohn–Sham ones at the supercell's one k-point, which misses the band edges, and count from that functional's own valence-band top with no correction for the cell's charge, so they aren't transition levels. The nearest atoms needn't all be bonded.", "host_band_edges_on_r²SCAN's_structure_with_the_mean_potentials_aligned": {"r²SCAN": {"valence_band_top_eV": 0.0, "conduction_band_bottom_eV": 2.4}, "HSE06": {"valence_band_top_eV": -0.42, "conduction_band_bottom_eV": 2.62}}, "host_static_permittivity_in_r²SCAN_principal_values": [8.8, 8.8, 8.8], "r²SCAN": {"moments_and_shares": "within VASP's atomic spheres", "nearest_atoms_of_the_replaced_atom_Å": {"S": [2.34, 2.34, 2.34], "Se": [2.43]}, "by_charge": {"+1": {"no_atom_moved_in_this_functional": true, "nearest_atoms_Å": {"S": [1.99, 1.99, 2.0], "Se": [2.14]}, "guest_off_its_site_Å": 0.02, "largest_move_of_a_host_atom_Å": 0.36, "the_cell's_moment_μB": 0, "highest_filled_orbital": {"eV": -0.54, "percent_on_the_guest": 0}, "lowest_empty_orbital": {"eV": 3.32, "percent_on_the_guest": 13}}, "-1": {"nearest_atoms_Å": {"S": [1.91, 2.02], "Zn": [2.03], "Se": [2.21]}, "guest_off_its_site_Å": 1.16, "largest_move_of_a_host_atom_Å": 1.16, "the_cell's_moment_μB": 0, "highest_filled_orbital": {"eV": 1.12, "percent_on_the_guest": 21}, "lowest_empty_orbital": {"eV": 3.57, "percent_on_the_guest": 9}}}}, "HSE06": {"moments_and_shares": "Hirshfeld's and Voronoi's, in our DFT code", "nearest_atoms_of_the_replaced_atom_Å": {"S": [2.34, 2.34, 2.34], "Se": [2.42]}, "by_charge": {"+1": {"nearest_atoms_Å": {"S": [1.98, 1.98, 1.99], "Se": [2.11]}, "guest_off_its_site_Å": 0.03, "largest_move_of_a_host_atom_Å": 0.38, "the_cell's_moment_μB": 0, "highest_filled_orbital": {"eV": -0.55, "percent_on_the_guest": 0}, "lowest_empty_orbital": {"eV": 4.04, "percent_on_the_guest": 8}}, "-1": {"nearest_atoms_Å": {"S": [1.91, 2.01], "Zn": [2.05], "Se": [2.19]}, "guest_off_its_site_Å": 1.16, "largest_move_of_a_host_atom_Å": 1.13, "the_cell's_moment_μB": 0, "highest_filled_orbital": {"eV": 1.26, "percent_on_the_guest": 24}, "lowest_empty_orbital": {"eV": 4.27, "percent_on_the_guest": 6}}}}, "DD-RSH-CAM": {"moments_and_shares": "Hirshfeld's and Voronoi's, in our DFT code", "nearest_atoms_of_the_replaced_atom_Å": {"S": [2.34, 2.35, 2.35], "Se": [2.42]}, "by_charge": {"+1": {"nearest_atoms_Å": {"S": [1.97, 1.97, 1.98], "Se": [2.1]}, "guest_off_its_site_Å": 0.02, "largest_move_of_a_host_atom_Å": 0.38, "the_cell's_moment_μB": 0, "highest_filled_orbital": {"eV": -0.52, "percent_on_the_guest": 0}, "lowest_empty_orbital": {"eV": 4.66, "percent_on_the_guest": 8}}, "-1": {"nearest_atoms_Å": {"S": [1.9, 1.99], "Zn": [2.07], "Se": [2.17]}, "guest_off_its_site_Å": 1.16, "largest_move_of_a_host_atom_Å": 1.07, "the_cell's_moment_μB": 0, "highest_filled_orbital": {"eV": 1.51, "percent_on_the_guest": 26}, "lowest_empty_orbital": {"eV": 4.93, "percent_on_the_guest": 6}}}}}, "structure": {"host": {"relaxed_in": "r²SCAN", "relaxed_by": "our DFT code", "cell": {"a": 5.459}, "sites": [["Zn", "4e", 0.2564, 0.2564, 0.2564], ["Se", "1a", 0, 0, 0], ["S", "3c", 0, 0.5, 0.5]], "starting_structure": "an ordered model of a disordered alloy, made by putting other elements into a structure from the Materials Project or the Crystallography Open Database and relaxing it with the learned potential PET-OMat"}, "defect_in_r²SCAN": {"supercell_vectors_Å": [[-5.459, -5.459, 5.459], [-5.459, 5.459, 5.459], [-5.459, 0.0, -10.918]], "the_16_nearest_atoms_from_the_guest_by_charge_Å": {"+1": [["S", 1.13, 1.13, -1.19], ["S", 1.13, -1.19, 1.13], ["S", -1.19, 1.13, 1.13], ["Se", -1.24, -1.23, -1.23], ["Zn", 0.04, 2.61, 2.61], ["Zn", 2.61, 0.06, 2.61], ["Zn", 2.61, 2.61, 0.05], ["Zn", -0.06, 2.61, -2.74], ["Zn", 2.62, -2.74, -0.06], ["Zn", -0.07, -2.74, 2.62], ["Zn", -2.76, 2.61, -0.06], ["Zn", 2.61, -0.06, -2.78], ["Zn", -2.77, -0.05, 2.63], ["Zn", 0.02, -2.75, -2.77], ["Zn", -2.77, -2.75, 0.04], ["Zn", -2.78, 0.04, -2.76]], "-1": [["S", 0.05, -0.08, 1.91], ["S", 0.51, 1.77, -0.81], ["Zn", 1.3, -1.51, -0.38], ["Se", -1.97, -0.56, -0.82], ["Zn", 1.96, 0.72, -2.38], ["Zn", -0.87, -2.1, -2.38], ["S", -2.28, 2.08, 1.74], ["Se", 3.44, -0.66, -1.03], ["Zn", 1.86, 0.78, 3.07], ["Zn", -0.77, -1.98, 3.03], ["S", 0.47, -3.53, -1.07], ["S", 0.5, -0.63, -3.67], ["Zn", 1.85, 3.3, 0.47], ["Zn", -0.8, 3.26, -2.26], ["Zn", -3.5, -2.01, 0.45], ["Zn", -3.52, 0.76, -2.25]]}}}, "notes": {"on all the methods": ["Charges from +1 to −3 were calculated, in a supercell of 48 atoms whose images lie 9.5 Å apart. There, at one mean-value k-point, away from Γ, VASP relaxed 63 defect structures with PBEsol, and then, with r²SCAN, the best at each charge that the defect held. A relaxation stops, often at its first step in the second functional, once it is predicted to gain under 4 meV more in the first or 8 meV in the second (16 after its first step), and that gain is counted. One that runs out of steps may have up to 50 meV left. The size correction (after Kumagai and Oba) uses a static permittivity of 8.8. Of the structures in PBEsol, 32 began from random distortions, at charges of +1, 0, −1 and −2. Where PBEsol left other forms near the best there, the lowest few were relaxed in r²SCAN too. Last, nine in PBEsol began from the best structure of a nearby charge. That stage found no clearly lower state that is counted.", "At a charge of −3 at least one starting structure didn't settle, or moved atoms too far out for this cell, and is left out.", "Only the nearest neighbours are listed, so longer bonds may be left out.", "Every value leaves out spin–orbit coupling, which in r²SCAN narrows the host's gap by 0.05 eV (2%).", "The host was relaxed with its symmetry kept. On a coarser k-mesh that both codes took, VASP's gap with the supercell's PAW files differs from our DFT code's in HSE06 by −0.020 eV (−0.7%), and in DD-RSH-CAM by −0.018 eV (−0.5%).", "DD-RSH-CAM's share of exact exchange comes from the electronic permittivity in r²SCAN, and wasn't made self-consistent. Fitted to the screening in the random-phase approximation on r²SCAN's bands, its inverse range is 1.28 Å⁻¹.", "The search can still miss a lower structure. In 91 settled defects of a random sample, twelve further random starting structures at each charge that they held lowered the least energy at some Fermi level by over 0.1 eV in 11, in r²SCAN's first supercell. The median of those falls was 0.4 eV (17% of the gap), and the largest 1.9 eV. Counting unstable charges too, 27 of 424 states fell by over 0.1 eV. This record's values include no such further random structures.", "To scale any error here, 0.1 eV is 3.3% of this crystal's gap in HSE06. The tests and other runs of ours that the methods' notes cite mostly used earlier builds of the programs."], "on r²SCAN": ["Aligned by the mean electrostatic potential, HSE06's valence-band top lies 0.42 eV below r²SCAN's, and its conduction-band bottom 0.21 eV above r²SCAN's, whose gap is 2.40 eV with the supercell's settings. Unless it is said below, a deep level stays put while those edges move, so its depth changes by that edge's shift.", "With r²SCAN, VASP also relaxed the states that are stable or nearly so in a larger supercell, of 96 atoms whose images lie 13.4 Å apart, and corrected them likewise. That changed their energies by −0.02 eV at +1, −0.04 eV at 0, −0.05 eV at −1 and +0.13 eV at −2. The results include those changes, while the structures and the relaxation that follows a capture are the first cell's. Any other charge takes the change of the nearest one that was repeated. Counting from the valence-band top, the first cell alone gave (+1/−1) at 2.90 eV.", "The level (+1/−1) takes more than one electron at once, but there the charge 0 lies 0.06 eV higher, so near that a negative U isn't shown.", "At a charge of +1, it has 3 S at 1.99 Å and 1 Se at 2.14 Å, where Zn had 3 S at 2.34 Å and 1 Se at 2.42 Å. At a charge of −1, it has 2 S at 1.91 to 2.02 Å, 1 Zn at 2.03 Å and 1 Se at 2.21 Å, where Zn had 3 S at 2.34 Å and 1 Se at 2.42 Å (of which 1 S is now 3.54 Å away), and lies 1.2 Å off the site, and one Zn atom has moved 1.2 Å towards the defect's site.", "These energies put the crystal 8 meV per atom above its competing phases of other formulas, which is within the functional's error, so it is taken as level with them, which narrows the chemical potentials' range or fixes them.", "At a charge of −1 the defect can capture a hole from the valence-band top, which frees 2.83 eV. The atoms then move, by 10.8 amu^½ Å in mass-weighted distance, and give 1.43 eV to phonons, so the emission peaks at 1.39 eV. Of that relaxation, 0.12 eV is the correction for the cell's size, mostly for the ions' polarisation beyond it. The motion and its forces are only those within the cell. By the forces that set off that motion, the phonons' mean energy is 32 meV. That makes the band 0.51 eV wide at half its height in the cold, and 0.68 eV at 300 K. The two states' parabolas cross 0.34 eV up, which is the classical barrier to capture without light. Any error in HSE06's gap passes into these energies. This capture is at the level (0/−1), 2.83 eV above the valence-band top and 0.21 eV below the conduction-band bottom. That isn't among the levels above, since the state at a charge of 0 misses being stable by 0.06 eV where it comes nearest. In that state, with one unpaired electron and 62% of the atoms' spin on one B, it has 2 S at 1.89 Å and 1 Se at 2.04 Å, where Zn had 3 S at 2.34 Å and 1 Se at 2.42 Å (of which 1 S is now 3.06 Å away), and lies 0.7 Å off the site. Stiff modes rule the phonons' mean energy, and far softer ones the atoms' motion, so that Huang–Rhys factor can't be trusted. In our tests of an earlier version of this method in GaN, emission peaks were 0.15 to 0.9 eV too low, or 4 to 26% of its gap.", "With the Fermi level at the valence-band top, the formation energy is 12.80 eV at a charge of −3. By these runs that charge is never stable, and in a larger cell the defect may not keep it.", "With the Fermi level less than 0.17 eV above the valence-band top its energy is below zero, so it would form until it had pushed the Fermi level back.", "HSE06 often makes so wide a gap too narrow, by a few tenths of an eV or, in the widest, by over 2 eV, so levels may lie further from one edge or both than is given, and one just inside the true gap may be missed. The edges' error also passes into the formation energies of charged states, and of those with a shallow or localised carrier.", "The chemical potentials rest on energies at 0 K in r²SCAN, by our DFT code, of the elements, the host and any competing phases, each relaxed within its symmetry and searched for lower magnetic states in small cells. Those phases were picked from lists of known and predicted crystals by earlier calculations and learned potentials' estimates, so one may have been missed. Unmeasured cells that seem to be only the host with a little of the guest weren't counted.", "The formation energy depends only on the difference between the two chemical potentials, and other pairs may give the same.", "The potentials depend on a compound of which our lists have no measured structure. If it isn't really so stable, the defect would usually cost less."], "on HSE06": ["Our DFT code then relaxed the perfect cell and five of the defect's structures in HSE06, on the same lattice. The perfect cell's atoms moved by up to 0.01 Å, which gained 0.00 eV, and the defect's structures were given the same moves beforehand. The valence-band top and the gap of 3.03 eV are HSE06's by our DFT code for the crystal's own cell, whose atoms were relaxed likewise, but on a k-mesh and with its symmetry kept. That hardly changed the gap.", "At each structure's end our DFT code searched for a lower electronic state, with the net spin free. The atoms were held in that search, so it can miss a state that is lower only once they have moved. For the states that count it found none more than 0.03 eV lower.", "With r²SCAN, VASP also relaxed the states that are stable or nearly so in a larger supercell, of 96 atoms whose images lie 13.4 Å apart, and corrected them likewise. That changed their energies by −0.02 eV at +1, −0.04 eV at 0, −0.05 eV at −1 and +0.13 eV at −2. HSE06 wasn't run in that cell, and its energies at those charges are given the same changes. Any other charge takes the change of the nearest one that was repeated.", "As the Fermi level rises through the gap, the defect's charge goes from +1 to 0, then −1. (+1/0) is shallow: no deeper state of its electron was found, and a hydrogen-like model with a calculated band mass of 0.19 free-electron masses binds it by roughly 0.034 eV. (0/−1) lies 3.03 eV above the valence-band top and 0.00 eV below the conduction-band bottom.", "Counting from the valence-band top, the study from r²SCAN's energies, in the same gap, has (+1/−1) at 2.88 eV.", "At a charge of +1, it has 3 S at 1.99 Å and 1 Se at 2.11 Å, where Zn had 3 S at 2.34 Å and 1 Se at 2.42 Å. At a charge of −1, it has 2 S at 1.91 to 2.01 Å, 1 Zn at 2.05 Å and 1 Se at 2.19 Å, where Zn had 3 S at 2.34 Å and 1 Se at 2.42 Å (of which 1 S is now 3.51 Å away), and lies 1.2 Å off the site, and one Zn atom has moved 1.1 Å towards the defect's site.", "The defect's own relaxation in HSE06 gained 0.01 eV at +1, 0.02 eV at 0, 0.02 eV at −1, 0.02 eV at −2 and 0.03 eV at −3.", "A shallow level's depth isn't the hybrid's own, since the model takes the mass and permittivity that the study in r²SCAN used. The level (0/−1) lies so near the conduction-band bottom that the charge −1 may not be stable. HSE06 often makes so wide a gap too narrow, by a few tenths of an eV or, in the widest, by over 2 eV, so levels may lie further from one edge or both than is given, and one just inside the true gap may be missed."], "on DD-RSH-CAM": ["Our DFT code then relaxed the perfect cell and five of the defect's structures in DD-RSH-CAM, on the same lattice. The perfect cell's atoms moved by up to 0.01 Å, which gained 0.00 eV, and the defect's structures were given the same moves beforehand. The valence-band top and the gap of 3.71 eV are DD-RSH-CAM's by our DFT code for the crystal's own cell, whose atoms were relaxed likewise, but on a k-mesh and with its symmetry kept. That widened the gap by 0.01 eV. DD-RSH-CAM's share of exact exchange falls from 100% at short range to 18% at long range, which is the inverse of the crystal's electronic permittivity, and is half way between at 0.4 Å.", "At each structure's end our DFT code searched for a lower electronic state, with the net spin free. The atoms were held in that search, so it can miss a state that is lower only once they have moved. For the states that count it found none more than 0.03 eV lower.", "With r²SCAN, VASP also relaxed the states that are stable or nearly so in a larger supercell, of 96 atoms whose images lie 13.4 Å apart, and corrected them likewise. That changed their energies by −0.02 eV at +1, −0.04 eV at 0, −0.05 eV at −1 and +0.13 eV at −2. DD-RSH-CAM wasn't run in that cell, and its energies at those charges are given the same changes. Any other charge takes the change of the nearest one that was repeated.", "As the Fermi level rises through the gap, the defect's charge goes from +1 to −1. (+1/−1) lies 3.54 eV above the valence-band top and 0.17 eV below the conduction-band bottom. It takes more than one electron at once (negative U), and there the charge 0 lies 0.13 eV higher.", "Counting from the valence-band top, the study from r²SCAN's energies, in HSE06's gap of 3.0 eV, has (+1/−1) at 2.88 eV. That puts (+1/−1) 0.15 eV below HSE06's conduction-band bottom.", "At a charge of +1, it has 3 S at 1.98 Å and 1 Se at 2.10 Å, where Zn had 3 S at 2.35 Å and 1 Se at 2.42 Å. At a charge of −1, it has 2 S at 1.90 to 1.99 Å, 1 Zn at 2.07 Å and 1 Se at 2.17 Å, where Zn had 3 S at 2.35 Å and 1 Se at 2.42 Å (of which 1 S is now 3.48 Å away), and lies 1.2 Å off the site, and one Zn atom has moved 1.1 Å towards the defect's site.", "The defect's own relaxation in DD-RSH-CAM gained 0.02 eV at +1, 0.04 eV at 0, 0.07 eV at −1, 0.06 eV at −2 and 0.07 eV at −3.", "The following capture's numbers are only for information, and aren't settled, since one of its two states isn't counted as stable. At a charge of −1 the defect can capture a hole from the valence-band top, which frees 3.41 eV. The atoms then move, by 10.2 amu^½ Å in mass-weighted distance, and give 1.54 eV to phonons, so the emission peaks at 1.87 eV. Of that relaxation, 0.12 eV is the correction for the cell's size, mostly for the ions' polarisation beyond it. The motion and its forces are only those within the cell. By the forces that set off that motion, the phonons' mean energy is 37 meV, and so the Huang–Rhys factor is 42. That makes the band 0.56 eV wide at half its height in the cold, and 0.72 eV at 300 K. The two states' parabolas cross 0.56 eV up, which is the classical barrier to capture without light. Any error in DD-RSH-CAM's gap passes into these energies. This capture is at the level (0/−1), 3.41 eV above the valence-band top and 0.30 eV below the conduction-band bottom. That isn't among the levels above, since the state at a charge of 0 misses being stable by 0.13 eV where it comes nearest. In that state, with one unpaired electron and 45% of the atoms' spin on one B, it has 2 S at 1.87 Å and 1 Se at 2.01 Å, where Zn had 3 S at 2.35 Å and 1 Se at 2.42 Å (of which 1 S is now 3.00 Å away), and lies 0.7 Å off the site."]}, "run_times": ["HSE06 single point, with a search for lower states, in our DFT code (48 atoms): 343 s on 8 vCPUs (Intel Xeon).", "HSE06 relaxation, with a search for lower states, in our DFT code, 6 runs (48 atoms): 81 to 517 s each on 8 vCPUs (AMD EPYC, Intel Xeon).", "HSE06 band edges of the host in our DFT code (8 atoms): 5 s on 16 vCPUs (AMD EPYC).", "HSE06 relaxation of the host's own cell in our DFT code (8 atoms): 12 s on 8 vCPUs (AMD EPYC).", "HSE06 band edges of the host in our DFT code (8 atoms): 9 s on 8 vCPUs (AMD EPYC).", "DD-RSH-CAM single point, with a search for lower states, in our DFT code, 2 runs (48 atoms): 151 to 155 s each on 8 vCPUs (AMD EPYC, Intel Xeon).", "DD-RSH-CAM relaxation, with a search for lower states, in our DFT code, 6 runs (48 atoms): 99 to 499 s each on 8 vCPUs (AMD EPYC, Intel Xeon).", "DD-RSH-CAM band edges of the host in our DFT code (8 atoms): 8 s on 16 vCPUs (AMD EPYC).", "DD-RSH-CAM relaxation of the host's own cell in our DFT code (8 atoms): 11 s on 8 vCPUs (AMD EPYC).", "DD-RSH-CAM band edges of the host in our DFT code (8 atoms): 12 s on 8 vCPUs (AMD EPYC).", "HSE06 single point of a reference in our DFT code, 2 runs (2 to 12 atoms): 15 to 18 s each on 8 vCPUs (AMD EPYC).", "r²SCAN single point, with a search for lower states, in our DFT code, 3 runs (48 atoms): 41 to 49 s each on 8 vCPUs (Intel Xeon).", "r²SCAN single point of a reference in our DFT code, 2 runs (2 to 12 atoms): 4 s each on 8 vCPUs (AMD EPYC).", "G₀W₀ of the host in our DFT code (8 atoms): 8 s on 16 vCPUs (AMD EPYC).", "G₀W₀ of a doped supercell in our DFT code, 2 runs (48 atoms): 88 to 106 s each on 16 vCPUs (AMD EPYC)."]}